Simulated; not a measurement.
{"title": "an adsorbed NbCl₃ taking Cl from the terrace, and leaving as NbCl₄, on Nb(110) with 6 Cl on the cell's terrace", "sort": "a metal adatom's uptake of a ligand, and its desorption", "process": "chemical etching, by neutral molecules or atoms in a vacuum, with no ions, light or solvent", "equation": "*NbCl₃ + *Cl → NbCl₄(g)", "notation": "A star marks an atom or group that is bound to the metal, and (g) one molecule in the gas. The adatom is written with every ligand that touches it, whether or not that also touches the terrace.", "surface": "Nb(110), with one Nb adatom as *NbCl₃, and 6 further Cl on the terrace in each cell (4.9 per nm²). A learned potential relaxed 240 arrangements, and DFT 3 of the lowest that have just those ligands on the adatom, a further Cl near it and a whole terrace. The lowest that kept those ligands and the terrace in DFT is used, and another form may be lower.", "series": [{"series": "A metal's adatom takes a ligand from the terrace and desorbs (the element that it takes: Cl; the atoms of that element that it already has: 3; its other ligands, which are O atoms: 0; the atoms of that element on the cell's terrace: 6)", "what_changes": "the metal and its face", "here": "Nb on Nb(110)"}, {"series": "A metal's adatom takes a ligand from the terrace and desorbs (the metal and its face: Nb on Nb(110); the element that it takes: Cl; its other ligands, which are O atoms: 0; the atoms of that element on the cell's terrace: 6)", "what_changes": "the atoms of that element that it already has", "here": 3}, {"series": "A metal's adatom takes a ligand from the terrace and desorbs (the metal and its face: Nb on Nb(110); the element that it takes: Cl; the atoms of that element that it already has: 3; its other ligands, which are O atoms: 0)", "what_changes": "the atoms of that element on the cell's terrace", "here": 6}], "method": {"slab": "The slab was cut from the bulk crystal, with 4 atomic layers. The lowest 2 are held at the bulk's places. For this record DFT relaxed all but the 32 held atoms of the slab's 74 (Nb₆₅Cl₉), in a periodic cell of 11.41 by 11.41 Å at 109° (1.23 nm²) that is 22.5 Å high.", "dft": "Plane-wave PAW DFT, with a cutoff of 510 eV (around which the plane waves fade out), a 3×3 mesh of k-points centred on Γ, Gaussian smearing of 0.2 eV and a dipole correction. Each gas is one molecule in a box, at the same cutoff. Structures were converged on r²SCAN+rVV10's own forces, to 0.03 eV/Å unless a doubt says otherwise, by our optimiser, in which a learned potential only chooses the next point. Each energy is then a single point with a search for lower electronic states, magnetic ones included. The values in rev-vdW-DF2 and RPBE are such single points on r²SCAN+rVV10's structures, and not those methods' own minima or saddles. RPBE has no dispersion term, so can put a state that dispersion binds, as it does a large adsorbed molecule, far too high.", "search": "Paths were searched with the potential PET-MAD (PET-MAD-S 1.6, learned from r²SCAN without spin), with D3(BJ) added. From 4 choices of reacting atoms it relaxed 320 poses with the bonds half made, tried to climb from 0 of them to saddles, and drove the bonds from 104 other starts, and found 5 paths, repeats included. The choices were of these sorts: with Cl pulled along the terrace; with Cl pulled off the terrace. One of the lowest paths was then tried in DFT. Each saddle has a negative curvature in DFT, and was followed down on both sides. A lower path, or another reaction altogether, may exist. Beside those counts, a second search from 40 new starts, with another learned potential, offered DFT one further path. DFT's choice at that stage came from it. A further search with the first potential set a terrace's Cl down all around the group, and pulled it in from 7 places where it came to rest. DFT found no sound and clearly lower path from those. Lastly, a learned potential tried 52 hops, turns and uptakes, in search of a lower route, with any minima that the terrace's symmetry or an exchange of like atoms relates taken as one. DFT sized 1 route, by a few steps of relaxation at new minima, and across the proposed modes of new saddles. The record gives the best that DFT then followed, with each saddle converged and followed down on both sides. ", "zero_point_terms": "They are harmonic, from the vibrations of 8 atoms at and around the reacting bonds, with all the others held.", "warnings": "The optimiser's points go through the program's interface for dynamics, which can warn of a trajectory's energy whenever the search jumps to an unrelated structure. A real change of electronic state at a given structure shows against its single point, and is then listed as a doubt."}, "known_errors": ["This sort of step hasn't been checked against measurements. In a related check of 14 measured bonds of H, O, Cl and I atoms to metals, r²SCAN+rVV10 overbound by a mean 12% (28% in the four with a halogen), where RPBE erred by 5%.", "In 25 such steps whose site and path were searched again, from other seeds and harder, the barrier moved by a mean 0.09 eV (16%). It fell by 0.1 to 0.2 eV in four, and rose by 0.1 to 0.5 eV in six. ", "Energies are electronic ones, extrapolated to no smearing, with no zero-point, thermal or entropy terms and no spin–orbit coupling. They hold for this slab and coverage, and the slab's size wasn't varied for this case.", "The adatom stands for one that a step edge, an ion or earlier etching has supplied, and the cost of making it isn't included. Real metals often etch through a thicker reacted layer, or as dimers and trimers, which weren't calculated."], "doubts": ["The leaving molecule has an open shell, for which semilocal DFT without spin–orbit coupling is less sure. That bears only on the energies to the gas."], "reacting_bonds": {"mechanism_searched": "The adatom binds one more Cl, which may also stay bound to the terrace. The path ends at the adsorbed NbCl₄, if that has a minimum, and the desorption is then given only as an energy.", "bonds_to_form": ["Nb65–Cl70"], "bonds_free_to_break_or_stay": ["Nb57–Cl70", "Nb60–Cl70", "Nb61–Cl70", "Nb64–Cl70"]}, "outcome": "One saddle was found on the path. The step's largest rise is from the path's end to the products apart. The barrier's saddle is that of the approach across the terrace, with the new bond's atoms still 4.0 Å apart. At the path's end the new ligand is on 3 terrace atoms.", "values": [{"quantity": "barrier", "definition": "The energy of the saddle less that of the surface before the step.", "eV": {"r²SCAN+rVV10": 0.33, "rev-vdW-DF2": 0.26, "RPBE": 0.18}, "agreement": "The slab's 2 methods with dispersion span 0.07 eV, or 21% of r²SCAN+rVV10's value.", "zero_point_term_to_add_eV": {"r²SCAN+rVV10": -0.01}}, {"quantity": "reverse barrier", "definition": "The energy of the saddle less that of the path's end.", "eV": {"r²SCAN+rVV10": 0.36, "rev-vdW-DF2": 0.27, "RPBE": 0.22}, "agreement": "The slab's 2 methods with dispersion span 0.09 eV, or 25% of r²SCAN+rVV10's value.", "zero_point_term_to_add_eV": {"r²SCAN+rVV10": -0.01}}, {"quantity": "largest rise", "definition": "Each method's own largest rise from one state to a later one, between the reactants and the products, among the states that it calculated. In r²SCAN+rVV10 it's from the path's end to the products apart.", "eV": {"r²SCAN+rVV10": 5.52, "rev-vdW-DF2": 4.89, "RPBE": 2.4}, "agreement": "The slab's 2 methods with dispersion span 0.63 eV, or 11% of r²SCAN+rVV10's value.", "zero_point_term_to_add_eV": {"r²SCAN+rVV10": -0.03}}, {"quantity": "reaction energy", "definition": "The energy of the products apart less that of the surface before the step. It's negative where the step releases energy. The surface after is the lowest of 3 relaxed forms.", "eV": {"r²SCAN+rVV10": 5.5, "rev-vdW-DF2": 4.89, "RPBE": 2.37}, "agreement": "The slab's 2 methods with dispersion agree on the sign, and span 0.61 eV, or 11% of r²SCAN+rVV10's value. RPBE, without dispersion, has the same sign as r²SCAN+rVV10.", "zero_point_term_to_add_eV": {"r²SCAN+rVV10": -0.03}}, {"quantity": "reaction energy before anything leaves", "definition": "The energy of the path's end less that of the surface before the step. The path's end may not be the adsorbed product's lowest form.", "eV": {"r²SCAN+rVV10": -0.02, "rev-vdW-DF2": 0.0, "RPBE": -0.04}, "agreement": "The slab's 2 methods with dispersion span 0.02 eV.", "zero_point_term_to_add_eV": {"r²SCAN+rVV10": 0.0}}, {"quantity": "desorption energy of what leaves", "definition": "The energy of the products apart less that of the path's end. It includes the surface's relaxation afterwards, and no barrier to it was searched for. The path's end may not be the adsorbed product's lowest form.", "eV": {"r²SCAN+rVV10": 5.52, "rev-vdW-DF2": 4.89, "RPBE": 2.4}, "agreement": "The slab's 2 methods with dispersion agree on the sign, and span 0.63 eV, or 11% of r²SCAN+rVV10's value. RPBE, without dispersion, has the same sign as r²SCAN+rVV10.", "zero_point_term_to_add_eV": {"r²SCAN+rVV10": -0.03}}], "rate_constants": {"about": "log₁₀ of rates in s⁻¹ over one saddle at one site, by harmonic transition-state theory. Each takes its method's energies, and r²SCAN+rVV10's quantum vibrations of the atoms that the zero-point terms cover, with those under 50 cm⁻¹ raised to that. The spread is that of the methods with dispersion. It isn't the whole error, since tunnelling, other paths, anharmonic motion and the other atoms' entropy are left out. None is given where a barrier is too low for the theory, or from a molecule that the method binds by under 3kT. They haven't been checked against measurements, and aren't rates of growth or etching.", "tables": [{"of": "From the surface before the step over the saddle. The products lie above this saddle, so the whole step can be far slower.", "rates": [{"celsius": 25, "log10_per_second": {"r²SCAN+rVV10": 6.9, "rev-vdW-DF2": 8.1, "RPBE": 9.5}, "spread_in_decades": 1.2}, {"celsius": 250, "log10_per_second": {"r²SCAN+rVV10": 9.3, "rev-vdW-DF2": 10.0, "RPBE": 10.8}, "spread_in_decades": 0.7}, {"celsius": 600, "log10_per_second": {"r²SCAN+rVV10": 10.6, "rev-vdW-DF2": 11.0, "RPBE": 11.5}, "spread_in_decades": 0.4}]}, {"of": "Backwards from the path's end over the saddle.", "rates": [{"celsius": 25, "log10_per_second": {"r²SCAN+rVV10": 6.7, "rev-vdW-DF2": 8.2, "RPBE": 9.1}, "spread_in_decades": 1.5}, {"celsius": 250, "log10_per_second": {"r²SCAN+rVV10": 9.3, "rev-vdW-DF2": 10.1, "RPBE": 10.6}, "spread_in_decades": 0.8}, {"celsius": 600, "log10_per_second": {"r²SCAN+rVV10": 10.6, "rev-vdW-DF2": 11.2, "RPBE": 11.4}, "spread_in_decades": 0.6}]}]}, "notes": ["In the surface after the step the other adsorbed Cl atoms are in the lowest arrangement that was relaxed for this record, so the energies to the gas include their rearranging.", "A separate search found no form of the adsorbed product that lies more than 0.05 eV below the path's end in r²SCAN+rVV10."], "states": {"about": "All of these are r²SCAN+rVV10's, unless a key names another method. An atom's number is its place in the cell, and a bonded neighbour is any atom within about 1.3 times the sum of the covalent radii, which at a saddle can be a mere contact. Energies count from the surface before the step, with any arriving gas far away. An imaginary wavenumber is from DFT's curvature along a direction that the optimiser's model gave, so its size is a lower limit. Atoms' moments are Hirshfeld's. Where a molecule has no bound empty level, its LUMO is a state of its box. A d band's centre is taken from 10 eV below the Fermi level to 5 eV above. The dipole is the whole cell's, and is positive where its positive end is on top.", "in_order": [{"state": "the surface before the step", "is": "a minimum", "energy_eV": 0.0, "lengths_Å": {"Nb65–Cl70": 5.15, "Nb57–Cl70": 2.91, "Nb60–Cl70": 2.57, "Nb61–Cl70": 2.54, "Nb64–Cl70": 2.85}, "bonded_neighbours_Å": {"Nb57": "Cl73 2.60, Cl68 2.65, Cl70 2.91, 10 Nb at 2.82 to 3.42", "Nb60": "Cl72 2.57, Cl70 2.57, 10 Nb at 2.80 to 3.41", "Nb61": "Cl70 2.54, 10 Nb at 2.77 to 3.36", "Nb64": "Cl71 2.59, Cl70 2.85, 10 Nb at 2.78 to 3.37", "Nb65": "Cl67 2.61, Cl68 2.66, Cl66 2.66, Nb53 2.62, Nb52 2.63, Nb49 2.64, Nb56 3.40", "Cl70": "Nb61 2.54, Nb60 2.57, Nb64 2.85, Nb57 2.91"}, "bader_charges_e": {"Nb57": 0.41, "Nb60": 0.28, "Nb61": 0.11, "Nb64": 0.31, "Nb65": 0.53, "Cl70": -0.7}, "work_function_eV": 3.93, "d_band_centres_from_the_fermi_level_eV": {"Nb57": 0.43, "Nb60": 0.37, "Nb61": 0.49, "Nb64": 0.57, "Nb65": 0.41}, "dipole_e_Å": 0.54}, {"state": "the path's start", "is": "a minimum", "energy_eV": 0.0, "lengths_Å": {"Nb65–Cl70": 5.15, "Nb57–Cl70": 2.91, "Nb60–Cl70": 2.57, "Nb61–Cl70": 2.54, "Nb64–Cl70": 2.85}}, {"state": "the saddle", "is": "a saddle", "energy_eV": 0.33, "lengths_Å": {"Nb65–Cl70": 3.99, "Nb57–Cl70": 4.04, "Nb60–Cl70": 3.51, "Nb61–Cl70": 2.5, "Nb64–Cl70": 2.59}, "angles_deg": {"Nb57–Cl70–Nb65": 136, "Nb60–Cl70–Nb65": 126, "Nb61–Cl70–Nb65": 94, "Nb64–Cl70–Nb65": 75}, "imaginary_wavenumber_per_cm": 56, "bonded_neighbours_Å": {"Nb57": "Cl73 2.55, Cl68 2.63, 10 Nb at 2.73 to 3.35", "Nb60": "Cl72 2.55, 10 Nb at 2.74 to 3.48", "Nb61": "Cl70 2.50, 10 Nb at 2.73 to 3.40", "Nb64": "Cl70 2.59, Cl71 2.59, 10 Nb at 2.77 to 3.41", "Nb65": "Nb53 2.56, Nb49 2.65, Nb52 2.67, Nb56 3.41, Cl67 2.64, Cl66 2.64, Cl68 2.65", "Cl70": "Nb61 2.50, Nb64 2.59"}, "bader_charges_e": {"Nb57": 0.27, "Nb60": 0.18, "Nb61": 0.25, "Nb64": 0.38, "Nb65": 0.56, "Cl70": -0.7}, "work_function_eV": 3.99, "dipole_e_Å": 0.5}, {"state": "the path's end", "is": "a minimum", "energy_eV": -0.02, "lengths_Å": {"Nb65–Cl70": 2.77, "Nb57–Cl70": 4.86, "Nb60–Cl70": 4.23, "Nb61–Cl70": 2.71, "Nb64–Cl70": 2.6}, "bonded_neighbours_Å": {"Nb57": "Cl73 2.52, Cl68 2.72, 10 Nb at 2.77 to 3.41", "Nb60": "Cl72 2.55, 10 Nb at 2.75 to 3.48", "Nb61": "Cl70 2.71, Cl73 3.00, 10 Nb at 2.77 to 3.43", "Nb64": "Cl71 2.56, Cl70 2.60, 10 Nb at 2.76 to 3.37", "Nb65": "Cl68 2.61, Cl67 2.62, Cl66 2.74, Cl70 2.77, Nb49 2.63, Nb52 2.67, Nb53 2.67, Nb56 3.46", "Cl70": "Nb64 2.60, Nb49 2.64, Nb61 2.71, Nb65 2.77"}, "bader_charges_e": {"Nb57": 0.24, "Nb60": 0.14, "Nb61": 0.18, "Nb64": 0.31, "Nb65": 0.66, "Cl70": -0.73}, "work_function_eV": 3.84, "dipole_e_Å": 0.6, "other_bonds_since_the_reactants": "Nb49–Cl70 formed"}, {"state": "the surface after the step", "is": "a minimum", "bonded_neighbours_Å": {"Nb57": "Cl73 2.69, 10 Nb at 2.74 to 3.30", "Nb60": "Cl73 2.55, 10 Nb at 2.76 to 3.45", "Nb61": "Cl73 2.55, 10 Nb at 2.76 to 3.45", "Nb64": "10 Nb at 2.71 to 3.29"}, "bader_charges_e": {"Nb57": 0.09, "Nb60": 0.11, "Nb61": 0.11, "Nb64": 0.03}, "work_function_eV": 4.32, "dipole_e_Å": 0.26}, {"state": "the leaving gas", "is": "a molecule of NbCl₄", "lengths_Å": {"Nb65–Cl70": 2.27}, "bonded_neighbours_Å": {"Nb65": "Cl67 2.27, Cl70 2.27, Cl66 2.27, Cl68 2.27", "Cl70": "Nb65 2.27"}, "bader_charges_e": {"Nb65": 2.1, "Cl70": -0.53}, "moments_muB": {"molecule": 1.0, "Nb65": 0.8}, "homo_lumo_gap_eV": {"r²SCAN+rVV10": 0.68}}]}, "structures": {"about": "Positions in Å of the reacting groups and the atoms that hold them, with the vacuum along +z. The minima and saddles are r²SCAN+rVV10's. The slab is periodic in its plane, so two bonded atoms may be printed a cell apart.", "the path's start": "Nb49 3.73 5.43 12.86; Nb50 2.84 8.13 13.04; Nb51 5.76 0.04 13.03; Nb52 4.67 2.76 12.81; Nb53 6.65 5.42 12.80; Nb54 5.68 8.08 13.10; Nb56 7.65 2.67 13.10; Nb57 9.56 5.37 13.09; Nb60 10.50 2.68 12.91; Nb61 0.96 5.47 12.88; Nb64 1.91 2.74 13.06; Nb65 5.24 4.41 14.76; Cl66 4.24 6.87 15.00; Cl67 5.90 1.89 14.96; Cl68 7.89 4.54 14.99; Cl70 0.11 4.07 14.82", "the saddle": "Nb49 3.74 5.45 12.83; Nb50 2.84 8.15 13.02; Nb51 5.77 0.06 13.03; Nb52 4.66 2.78 12.81; Nb53 6.64 5.42 12.77; Nb54 5.69 8.06 13.11; Nb56 7.66 2.67 13.08; Nb57 9.53 5.35 13.00; Nb60 10.55 2.74 12.88; Nb61 0.85 5.43 13.02; Nb64 1.91 2.75 13.13; Nb65 5.31 4.50 14.75; Cl66 4.16 6.87 15.01; Cl67 5.92 1.94 14.96; Cl68 7.95 4.53 14.94; Cl70 1.34 4.24 15.16", "the path's end": "Nb49 3.69 5.46 12.95; Nb50 2.84 8.17 13.04; Nb51 5.77 0.05 13.02; Nb52 4.67 2.74 12.80; Nb53 6.58 5.43 12.81; Nb54 5.71 8.08 13.08; Nb56 7.63 2.67 13.10; Nb57 9.48 5.29 12.99; Nb60 10.55 2.74 12.88; Nb61 0.84 5.39 13.02; Nb64 1.89 2.71 13.07; Nb65 5.18 4.39 14.83; Cl66 4.32 6.99 15.00; Cl67 5.88 1.88 14.98; Cl68 7.78 4.54 14.99; Cl70 2.41 4.39 14.99"}, "run_times": ["search for an adatom's site with the learned potential PET-MAD and D3(BJ), 2 runs (74 atoms): 355 to 689 s each on 16 vCPUs (AMD EPYC, Intel Xeon).", "r²SCAN+rVV10 relaxation, with the learned potential PET-MAD choosing the steps, 14 runs (69 to 74 atoms): 119 to 584 s each on 16 vCPUs (AMD EPYC, AMD EPYC 9755, Intel Xeon).", "r²SCAN+rVV10 single point, with a search for lower electronic states, 21 runs (69 to 74 atoms): 597 to 1,461 s each on 16 vCPUs (AMD EPYC, AMD EPYC 9755, Intel Xeon).", "r²SCAN+rVV10 relaxations of a molecule in the DFT code, from several shapes and spins (5 atoms): 541 s on 8 vCPUs (AMD EPYC).", "starts for a second search with the learned potential PET-MAD and D3(BJ), 2 runs (74 atoms): 202 to 264 s each on 8 vCPUs (AMD EPYC, Intel Xeon).", "searches for saddles and their ends with a learned potential, and not DFT, 7 runs (74 atoms): 10 to 32 s each on one shared H100.", "single points on a second search's paths with the learned potential PET-MAD and D3(BJ), 2 runs (74 atoms): 43 s each on 4 vCPUs (AMD EPYC, Intel Xeon).", "search for the step's paths with the learned potential PET-MAD and D3(BJ), 2 runs (74 atoms): 2,422 to 2,832 s each on 16 vCPUs (AMD EPYC).", "r²SCAN+rVV10 search for saddles and their ends in the DFT code, with the learned potential PET-MAD choosing the steps, 3 runs (74 atoms): 1,503 to 3,737 s each on 16 vCPUs (AMD EPYC 9755, Intel Xeon).", "relaxations with the learned potential PET-MAD and D3(BJ) (69 atoms): 337 s on 8 vCPUs (AMD EPYC).", "r²SCAN+rVV10 relaxation of a molecule in the DFT code, with the learned potential PET-MAD choosing the steps, 2 runs (5 atoms): 127 to 238 s each on 8 vCPUs (Intel Xeon).", "r²SCAN+rVV10 single point of a molecule in the DFT code, with a search for lower electronic states, 2 runs (5 atoms): 88 to 114 s each on 8 vCPUs (Intel Xeon).", "rev-vdW-DF2 single point of a molecule in the DFT code, with a search for lower electronic states (5 atoms): 53 s on 8 vCPUs (Intel Xeon).", "RPBE single point of a molecule in the DFT code, with a search for lower electronic states (5 atoms): 26 s on 8 vCPUs (Intel Xeon).", "rev-vdW-DF2 single point, with a search for lower electronic states, 2 runs (74 atoms): 271 to 287 s each on 16 vCPUs (AMD EPYC).", "RPBE single point, with a search for lower electronic states, 2 runs (74 atoms): 301 to 409 s each on 16 vCPUs (AMD EPYC).", "rev-vdW-DF2 single points on 3 structures in the DFT code, with a search for lower electronic states, 3 runs (74 atoms): 1,446 to 1,875 s each on 16 vCPUs (AMD EPYC, AMD EPYC 9755, Intel Xeon).", "RPBE single points on 3 structures in the DFT code, with a search for lower electronic states, 3 runs (74 atoms): 838 to 1,473 s each on 16 vCPUs (AMD EPYC, AMD EPYC 9755, Intel Xeon).", "r²SCAN+rVV10 force constants by finite differences in the DFT code, 11 runs (69 to 74 atoms): 430 to 2,694 s each on 16 vCPUs (AMD EPYC, AMD EPYC 9755, Intel Xeon).", "r²SCAN+rVV10 force constants by finite differences in the DFT code (5 atoms): 369 s on 8 vCPUs (Intel Xeon).", "search for paths from an adatom's other sides with the learned potential PET-MAD and D3(BJ) (74 atoms): 1,245 s on 16 vCPUs (AMD EPYC).", "relaxations with a learned potential, and not DFT (74 atoms): 1 s on one shared H100.", "r²SCAN+rVV10 rough relaxation of a proposed saddle across its mode in the DFT code, with the learned potential PET-MAD choosing the steps (74 atoms): 106 s on 16 vCPUs (AMD EPYC)."]}